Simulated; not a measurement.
{"formula": "La9Sn3N2", "space_group": "P-3m1", "property": "orbital make-up of the electronic states", "method": {"name": "r²SCAN, with Löwdin's projections of the states", "program": "our DFT code", "known_error": "In our tests on 61 crystals, our DFT code and VASP agreed within 0.05 eV on a centre and 1 point on a share nine times in ten, but another choice of orbitals often changes a share by 10 to 60% of itself, and typically moves a centre by 0.1 eV, or by 0.3 for an early metal's d and 0.7 for a metal's p."}, "notes": ["Our DFT code projects the states on free atoms' orbitals, made orthogonal by Löwdin's method, and our own script averages over energy, so counts and shares are approximate.", "The values leave out spin–orbit coupling.", "The remaining notes are on the crystal's structure and ground state.", "r²SCAN can give a metal moments that are too large, or that the real one lacks, and can choose the wrong order."], "values": {"filled_shells": null, "shares_at_the_fermi_level_percent": null}, "structure": {"cell": {"a": 7.23, "c": 8.835}, "sites": [["La", "3e", 0.5, 0, 0], ["La", "6i", 0.1714, 0.8286, 0.331], ["Sn", "1a", 0, 0, 0], ["Sn", "2d", "1/3", "2/3", 0.6656], ["N", "2d", "1/3", "2/3", 0.1678]], "relaxed_in": "r²SCAN", "starting_structure": "a calculated one from the Alexandria database"}, "ground_state": {"method": "r²SCAN", "program": "our DFT code", "energy_above_hull_meV_per_atom": 46, "magnetic_order": "ferromagnetic"}, "notes_on_the_results": {"notes": ["A run for this analysis departs from the ground state's: a moment differs by 0.50 μB. So one of the two isn't converged, or they are in different states. For that reason its figures, which follow, don't count as the crystal's values. Filled states per atom, of the shells that this analysis covers, with their centre, and in brackets their mean energies around the 10% and the 90% mark: La 5d, 2.0 electrons at −1.75 eV (−4.75 to −0.18); La 4f, 0.2 electrons at −1.55 eV (−3.79 to −0.12); Sn 5s, 1.4 electrons at −7.24 eV (−7.50 to −6.91); Sn 5p, 2.9 electrons at −1.99 eV (−2.75 to −1.28); N 2p, 3.8 electrons at −3.57 eV (−4.25 to −2.89). Energies are from the Fermi level, and states are counted down to −12 eV, or −17 for Sn 5s. A shell may have gaps between its marks, and a little weight in a distant band can pull either one far out. The d shell of La is wide enough to take in part of its neighbours' states, so its count can be too high. The f shell of La is empty in the free atom, so what is counted in it is mixed in from other states, and depends much on the projection.", "A run for this analysis departs from the ground state's: a moment differs by 0.50 μB. So one of the two isn't converged, or they are in different states. For that reason its figures, which follow, don't count as the crystal's values. States at the Fermi level, per eV and per atom of each element: La 5d 0.915, La 4f 0.135, Sn 5s 0.007, Sn 5p 0.256 and N 2p 0.139. So the states there are 73% La 5d, 11% La 4f, 7% Sn 5p, 2% N 2p and 7% in other orbitals. The d shell of La is wide enough to take in part of its neighbours' states, so its share can be too high. The f shell of La is empty in the free atom, so its share depends much on the projection. All the states, of both spins, per eV and atom: 0.809 at the Fermi level. Below it they average 1.145 over 0.3 eV and 0.516 over 1.5 eV, and above it 1.000 and 1.190. Within 1.5 eV of the Fermi level, and averaged over about 0.1 eV, that density is highest (1.67) at +0.90 eV. It is lowest (0.12) at −1.10 eV."]}, "run_times": {"this_property": ["Our DFT code, r²SCAN single point with density of states, 4 runs (14 atoms, 968-point k-mesh for the density of states, spin-polarised): from 93 s (144 k-points) to 2.9 min (486 k-points) on 16 vCPUs (AMD EPYC), summing to 8.9 min."]}}